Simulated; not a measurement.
{"formula": "In6Sn8S19", "space_group": "P1", "property": "Bader charges", "method": {"name": "r²SCAN, with Bader's analysis of the density", "program": "our DFT code", "known_error": "In our tests on over 100 crystals, our DFT code's and VASP's mean charges of an element differed by 0.01 e in the median, and by about 0.3 e at most, in perchlorates, where our DFT code's match a calculation with all the electrons."}, "notes": ["Sites are numbered by element in the order of the structure's list, and are given only where an element's atoms differ by 0.05 e or more.", "A Bader charge is not an oxidation state: in a salt it's usually smaller, and in an alloy it also counts how the atoms share the space.", "Our own script averages the atoms' charges, and gives any maximum of the density on a bond between two like atoms of a non-metal or metalloid to those atoms.", "The values leave out spin–orbit coupling."], "values": {"mean_charges_e": {"In": 1.43, "Sn": 1.25, "S": -0.98}, "charges_of_unlike_sites_e": {"Sn1": 1.12, "Sn2": 1.1, "Sn3": 1.11, "Sn4": 1.1, "Sn5": 1.1, "Sn6": 1.1, "Sn7": 1.68, "Sn8": 1.67, "S1": -1.02, "S2": -0.97, "S3": -0.94, "S4": -1.01, "S5": -0.92, "S6": -0.94, "S7": -0.96, "S8": -0.91, "S9": -1.01, "S10": -1.12, "S11": -1.01, "S12": -0.92, "S13": -0.97, "S14": -1.02, "S15": -0.92, "S16": -0.99, "S17": -0.95, "S18": -0.97, "S19": -1.02}, "mean_basin_volumes_Å3": {"In": 15.4, "Sn": 21.1, "S": 26.5}}, "structure": {"cell": {"a": 3.847, "b": 14.985, "c": 15.052, "alpha": 62.83, "beta": 83.24, "gamma": 82.57}, "sites": [["In", "1a", 0, 0, 0], ["In", "1a", 0.0483, 0.7154, 0.2246], ["In", "1a", 0.2321, 0.2015, 0.3478], ["In", "1a", 0.2779, 0.7511, 0.7063], ["In", "1a", 0.422, 0.9365, 0.2467], ["In", "1a", 0.6258, 0.7792, 0.9765], ["Sn", "1a", 0.3106, 0.2611, 0.0542], ["Sn", "1a", 0.3547, 0.3155, 0.7573], ["Sn", "1a", 0.4743, 0.6398, 0.4863], ["Sn", "1a", 0.5797, 0.0835, 0.7337], ["Sn", "1a", 0.7076, 0.4021, 0.4761], ["Sn", "1a", 0.7084, 0.4535, 0.1864], ["Sn", "1a", 0.7626, 0.9666, 0.5192], ["Sn", "1a", 0.8076, 0.5136, 0.8762], ["S", "1a", 0.0383, 0.2271, 0.6719], ["S", "1a", 0.0982, 0.9101, 0.8869], ["S", "1a", 0.1364, 0.6632, 0.085], ["S", "1a", 0.1677, 0.3868, 0.3275], ["S", "1a", 0.2154, 0.9433, 0.644], ["S", "1a", 0.2672, 0.4613, 0.0087], ["S", "1a", 0.3108, 0.0074, 0.3828], ["S", "1a", 0.3468, 0.5592, 0.7475], ["S", "1a", 0.4812, 0.1183, 0.8974], ["S", "1a", 0.5229, 0.8603, 0.111], ["S", "1a", 0.5657, 0.5991, 0.3274], ["S", "1a", 0.6939, 0.1511, 0.4776], ["S", "1a", 0.7328, 0.7018, 0.8451], ["S", "1a", 0.7786, 0.2632, 0.2089], ["S", "1a", 0.8265, 0.7804, 0.5764], ["S", "1a", 0.8728, 0.3306, 0.9016], ["S", "1a", 0.9109, 0.0547, 0.1401], ["S", "1a", 0.9484, 0.8056, 0.3358], ["S", "1a", 1.0098, 0.4948, 0.5538]], "relaxed_in": "r²SCAN", "starting_structure": "a calculated one from the Materials Project"}, "ground_state": {"method": "r²SCAN", "program": "our DFT code", "energy_above_hull_meV_per_atom": 22, "magnetic_order": "none"}, "notes_on_the_results": {"notes": ["The remaining notes are on the crystal's structure and ground state.", "At its size, the gap in r²SCAN is typically 20 to 40% too narrow, by our tests, and can be under half the real one."]}, "run_times": {"this_property": ["Our DFT code, r²SCAN single point with Bader charges (33 atoms, 60 k-points): 63 s on 16 vCPUs (AMD EPYC)."]}}